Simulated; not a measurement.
{"formula": "LaAg2GaSn", "space_group": "P4/nmm", "property": "plasma frequency and Fermi velocity", "method": {"name": "r²SCAN", "program": "The DFT code and BoltzTraP2 26.3.1", "known_error": "In our tests on 28 metals, its plasma frequencies missed the measured ones by 13% in the median and were mostly too high, most of all in the magnets Fe and FeSn, at 1.7 and 2.6 times the measured."}, "notes": ["BoltzTraP2 interpolated the bands from 228 irreducible k-points. The sums over the Fermi surface are at 300 K, without spin–orbit coupling. The plasma frequency is Drude's, unscreened. All electrons are taken to have one mean free path λ, which isn't calculated. Correlations that make electrons heavier are left out."], "values": {"plasma_frequency_eV": 4.69, "rms_fermi_velocity_1e5_m_per_s": 7.22, "resistivity_times_mean_free_path_1e-16_ohm_m2": 16.7, "lowest_plasma_frequency_eV": 4.0, "highest_plasma_frequency_eV": 5.0, "resistivity_times_mean_free_path_along_best_axis_1e-16_ohm_m2": 14.4, "resistivity_times_mean_free_path_along_worst_axis_1e-16_ohm_m2": 24.8}, "structure": {"origin_choice": 2, "cell": {"a": 4.546, "c": 11.064}, "sites": [["La", "2c", 0.25, 0.25, 0.2614], ["Ag", "2a", 0.75, 0.25, 0], ["Ag", "2c", 0.25, 0.25, 0.6147], ["Ga", "2b", 0.75, 0.25, 0.5], ["Sn", "2c", 0.25, 0.25, 0.8556]], "relaxed_in": "r²SCAN", "starting_structure": "a calculated one from the Open Quantum Materials Database"}, "ground_state": {"method": "r²SCAN", "program": "dft", "energy_above_hull_meV_per_atom": 49, "magnetic_order": "none"}, "notes_on_the_results": {"notes": ["The plasma frequency is 5.00 eV in the ab plane and 4.00 along c, with a root mean square of 4.69. On their own k-mesh, these sums have 0.37 states per eV and atom at the Fermi level.", "The resistivity times λ is 14.4 × 10⁻¹⁶ Ω m² in the ab plane and 24.8 along c, with a harmonic mean of 16.7."]}, "run_times": {"this_property": ["r²SCAN single point with band energies (10 atoms, 196 k-points, bands at 40 k-points): 18 s on 4 vCPUs (AMD EPYC).", "r²SCAN single point with band energies, 4 runs (10 atoms, 196 k-points): from 10 s (bands at 105 k-points) to 26 s (bands at 320 k-points) on 16 vCPUs, summing to 75 s.", "BoltzTraP2, band interpolation and Boltzmann transport, 3 runs (10 atoms, 5 bands): from 5 s (105 irreducible k-points) to 7 s (228 irreducible k-points) on 4 vCPUs (AMD EPYC), summing to 18 s.", "Together these used 22 vCPU-minutes."]}}